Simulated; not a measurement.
{"formula": "Sc4Rh2Ag", "space_group": "R-3m", "property": "optical response and colour of a metal", "method": {"name": "r²SCAN", "program": "dft", "known_error": "In our tests on 21 metals, its reflectance near 633 nm missed the measured one by 4 percentage points in the median, but by 19 to 28 in copper, TiN and AuAl₂, and in an earlier test by 38 in VN."}, "notes": ["The spectrum is that of independent particles, without local fields or spin–orbit coupling. The free electrons' damping isn't calculated, but taken as 0.1 eV. The transitions between bands are smeared by 0.1 eV, and their lifetimes, which would smooth peaks and dips, are left out.", "A reflectance is a flat surface's at normal incidence, and the colour is that of its mirror reflection in daylight. They and ε are means over polarisations. The film is free-standing and has that mean ε, and the sunlight is AM1.5G. The sphere is far smaller than the wavelength, and a value for a range is a mean over photon energy. The dip is the lowest clear local minimum from 390 to 750 nm, and its place is only rough.", "The lowest plasmon is taken as the first energy at which ε₁ rises through zero with an ε₂ under 2, or under 5 if that zero is sharp. The strongest peak of energy loss can lie far higher. Over 8 eV ε₁ often grazes zero, so the plasmon can be many eV wide, and another zero could have counted. Its energy hasn't been tested against measurement."], "values": {"unscreened_plasma_energy_of_free_electrons_eV": 3.93, "least_unscreened_plasma_energy_over_polarisations_eV": 3.83, "polarisation_of_plasmon_and_onset": "none, as they are those of the mean ε", "lowest_plasmon_eV": 10.79, "interband_onset_eV": null, "reflectance_percent": {"450 nm": 37, "550 nm": 41, "633 nm": 53, "650 nm": 55}, "permittivity_at_633_nm": {"ε1": -3.6, "ε2": 13}, "dip_in_reflectance": {"wavelength_nm": 450, "reflectance_percent": 37}, "interband_ε2": {"0.5 eV": 38, "0.75 eV": 33, "1 eV": 24, "1.25 eV": 25, "1.5 eV": 21, "2 eV": 12, "3 eV": 11, "5 eV": 11}, "plasmonic_quality_−ε1/ε2_at_633_nm": 0.27, "colour_CIELAB": {"L*": 72, "a*": 4, "b*": 7, "C*": 8}, "sunlight_absorbed_by_an_opaque_piece_percent": 47, "daylight_through_a_10_nm_film_percent": 37, "width_of_hyperbolic_range_eV": 0.0, "absorption_of_a_small_sphere_in_water_um2_per_um3": {"400 to 700 nm": 19, "700 to 1350 nm": 6.3}, "mean_interband_ε2_from_800_to_2500_nm": 28}, "structure": {"cell": {"a": 4.607, "c": 22.152}, "sites": [["Sc", "6c", 0, 0, 0.1302], ["Sc", "6c", 0, 0, 0.3818], ["Rh", "6c", 0, 0, 0.2525], ["Ag", "3a", 0, 0, 0]], "relaxed_in": "r²SCAN", "starting_structure": "a calculated one from the Alexandria database"}, "ground_state": {"method": "r²SCAN", "program": "dft", "energy_above_hull_meV_per_atom": 57, "magnetic_order": "none"}, "notes_on_the_results": {"notes": ["The free electrons' plasma energy is 3.93 eV (4.0 across c and 3.8 along c). The mean ε₁ first rises through zero at 2.16 eV, but with an ε₂ of 10 that is too damped to count as a plasmon. The lowest zero that is sharp, or has little loss, is the plasmon at 10.79 eV.", "Up to 8 eV, the mean ε₂ of the transitions between bands has local peaks of 14 at 3.5 eV and 11 at 5.1 eV. It is already over 1 at 0.3 eV, the lowest energy that is looked at, so no onset is given. A clear window, in which it stays under 1 just above the plasmon, is looked for only where the plasmon lies under 5 eV.", "The absorption of a small sphere of it in water has no strong, clear peak between 0.5 and 5 eV, but rises to 46 μm² per μm³ by 5 eV. The sphere's plasmon needs ε₁ near −3.5 and a small ε₂.", "From 1.11 eV to 1.20 eV, ε₁ is negative for one polarisation and positive for another, and that is the widest of several such stretches. But to count as hyperbolic it has to be larger in size than ε₂ in both, and no such range is 0.05 eV wide. Within that stretch it comes nearest at 1.16 eV, where ε is 0.48 + 25i across c and −2.1 + 30i along c."]}, "run_times": {"this_property": ["r²SCAN single point with independent-particle optics (7 atoms, 500 k-points, 120 bands, k·p interpolation between the k-points): 74 s on 4 vCPUs (AMD EPYC)."]}}